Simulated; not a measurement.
{"formula": "Mn2CrO5", "space_group": "P2/c", "property": "band gap and magnetic moments under pressure", "method": {"name": "r²SCAN+U (U = 1.7 eV on Mn and 1 eV on Cr), from cells of slightly less and more volume with the shape and atoms relaxed, at 0 K", "program": "dft", "known_error": "In our tests of r²SCAN on nine mostly stiff crystals without moments, the gap's dE/d ln V was on average 1.0 eV from the measured one and its dE/dP 7 meV per GPa, though a soft crystal's error per GPa can be many times that, and those tests say nothing of a magnet's slopes."}, "notes": ["The remaining notes are on the crystal's structure and ground state.", "In our tests on oxides, the gap in r²SCAN with a U missed measured ones by 0.5 eV on average, and was about as often too wide as too narrow.", "r²SCAN+U can choose the wrong magnetic order, or give one to a crystal that really has none."], "caution": "The crystal's structure or ground state is in some doubt; see the notes after the results.", "structure": {"cell": {"a": 6.985, "b": 4.961, "c": 9.827, "beta": 110.12}, "sites": [["Mn", "4g", 0.1504, 0.2308, 0.3867], ["Mn", "4g", 0.3388, 0.2359, 0.1282], ["Cr", "4g", 0.2528, 0.2719, 0.7538], ["O", "2e", 0, 0.524, 0.25], ["O", "2f", 0.5, 0.9273, 0.25], ["O", "4g", 0.1159, 0.0597, 0.1576], ["O", "4g", 0.2214, 0.4372, 0.5688], ["O", "4g", 0.2883, 0.096, 0.9441], ["O", "4g", 0.3861, 0.3794, 0.328]], "relaxed_in": "r²SCAN+U (U = 1.7 eV on Mn and 1 eV on Cr)", "starting_structure": "a calculated one from the Open Quantum Materials Database"}, "values": {"gap_slope_with_pressure_meV_per_GPa": 15.1, "gap_slope_with_log_volume_eV": -2.96, "least_direct_gap_slope_with_log_volume_eV": -2.01, "log_moment_slope_with_log_volume": 0.34, "hydrostatic_bulk_modulus_GPa": 196}, "ground_state": {"method": "r²SCAN+U", "program": "dft", "energy_above_hull_meV_per_atom": 42, "band_gap_eV": 0.44, "magnetic_order": "ferromagnetic"}, "notes_on_the_results": {"notes": ["With 2% less and more volume (steps of 0.02 in ln V), and the shape and atoms relaxed, in the same magnetic order, the pressure changes by +4.10 and −3.73 GPa, which is a bulk modulus of 196 GPa. Each 1% of volume changes a by 0.41%, b by 0.25% and c by 0.33%, and the angles too.", "The r²SCAN+U gap changes by +59 meV when squeezed and by −60 meV when stretched, so dE/d ln V is −2.96 eV and dE/dP is 15.1 meV per GPa.", "The least direct gap changes by +40 meV when squeezed and by −41 meV when stretched, so its dE/d ln V is −2.01 eV and its dE/dP is 10.3 meV per GPa.", "The integral of the spin density's size, which is 1.33 μB per atom, changes by −0.66% when squeezed and by +0.71% when stretched, so d ln m/d ln V is 0.34. The net moment doesn't change.", "The remaining notes are on the crystal's structure and ground state.", "The crystal's relaxation began in space group C2/c with 16 atoms in the primitive cell, and didn't keep that symmetry.", "The gap depends on the magnetic order: on the k-points of the final runs in r²SCAN+U, an order with opposed spins at +10.2 meV per Mn or Cr atom has a gap about 0.5 eV wider than the given order's."]}, "run_times": {"this_property": ["r²SCAN+U relaxation in a fixed cell, 9 runs (64 atoms, 72 k-points, spin-polarised): from 2.4 min (2 steps) to 7.1 min (6 steps) on 16 vCPUs (AMD EPYC), summing to 48 min.", "r²SCAN+U single point, 3 runs (32 atoms, 120 k-points, spin-polarised): 35 to 40 s each on 16 vCPUs (AMD EPYC), summing to 1.9 min.", "r²SCAN+U single point with band energies, 3 runs (32 atoms, 120 k-points, spin-polarised): from 42 s (bands at 58 k-points) to 56 s (bands at 63 k-points) on 16 vCPUs (AMD EPYC), summing to 2.4 min.", "Together these used 14 vCPU-hours."]}}